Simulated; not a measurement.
{"formula": "KTlO2", "space_group": "R-3m", "property": "point defect", "of": {"defect": "F on O's site"}, "method": {"name": "HSE06 supercell at one k-point, with the atoms held where r²SCAN left them after a search in PBEsol, and corrected for its size", "program": "VASP 6.6.1, with our DFT code for the band gap and the permittivities, and pydefect 0.10.1 for the correction"}, "notes": ["Charges from +1 to −1 were calculated, in a supercell of 64 atoms whose images lie 10.0 Å apart. There, at one mean-value k-point, away from Γ, VASP relaxed ten defect structures with PBEsol, and then, with r²SCAN, the best at each charge that the defect held. A relaxation stops, often at its first step in the second functional, once it is predicted to gain under 4 meV more in the first or 8 meV in the second, and that gain is counted. One that runs out of steps may have up to 50 meV left. The size correction (after Kumagai and Oba) uses a static permittivity of 7.9 to 15.1 by axis.", "Only the nearest neighbours are listed, so longer bonds may be left out.", "A shallow level's depth isn't the hybrid's own, since the model takes its mass and permittivity from the study in r²SCAN.", "The remaining notes are on the crystal's structure and ground state.", "The gap in r²SCAN is typically 20 to 30% too narrow, by our tests."], "caution": "Some of these results are doubtful; see the notes after them.", "structure": {"cell": {"a": 3.449, "c": 18.302}, "sites": [["K", "3a", 0, 0, 0], ["Tl", "3b", 0, 0, 0.5], ["O", "6c", 0, 0, 0.232]], "relaxed_in": "r²SCAN", "starting_structure": "a calculated one from the Materials Project"}, "values": {"host_band_gap_eV": 2.08, "stable_charges": [1, 0], "further_charges_may_be_stable": true, "transition_levels": [{"charges": "+1/0", "above_valence_band_eV": 2.05, "below_conduction_band_eV": 0.03, "kind": "shallow donor"}]}, "ground_state": {"method": "r²SCAN", "program": "our DFT code", "energy_above_hull_meV_per_atom": 0, "magnetic_order": "none"}, "notes_on_the_results": {"notes": ["VASP then ran HSE06 on two of the defect's structures and on the perfect cell, with the atoms held. Those are the states that were stable in r²SCAN or might become so, and the hybrid hasn't tested any other charge. The valence-band top is the perfect cell's highest level, moved by r²SCAN's step from its k-point to the true top, and the gap of 2.1 eV is HSE06's by our DFT code. These values leave out spin–orbit coupling, which narrows the ground state's gap by 0.05 eV.", "As the Fermi level rises through the gap, the defect's charge goes from +1 to 0. (+1/0) is shallow: no deeper state of its electron was found, and a hydrogen-like model with a calculated band mass of 0.32 free-electron masses binds it by roughly 0.03 eV. No negative state was found to be stable in the gap.", "Counting from the valence-band top, the study from r²SCAN's energies, in the same gap, has (+1/0) shallow, about 0.03 eV from the conduction-band bottom by a hydrogen-like model.", "At a charge of +1, it has 3 Tl at 2.52 Å and 3 K at 2.65 Å, where O had 3 Tl at 2.32 Å and 3 K at 2.72 Å.", "In HSE06 some of the charge is in a band at a charge of 0, so that state is left out.", "At a charge of −1 the extra electrons spread widely from each of the search's usual starting structures that settled in PBEsol, whose conduction band lies too low. So four distorted starting structures were relaxed again at a k-point where that band lies 0.45 eV higher. None gave a settled structure with those electrons localised in the gap. A DX centre isn't ruled out.", "These further numbers aren't settled. A state at a charge of 0 isn't counted, since some of the charge is in a band. If it is counted, then by HSE06's own states, at +1 and 0, (+1/0) lies 0.53 eV inside the conduction band. The energy of so spread an electron depends on the cell. At its one k-point, the perfect crystal's lowest empty level lies 0.75 eV above the conduction-band bottom, and the electron gains up to 0.13 eV by exchange with itself."], "on_the_method": {"known_error": "Twenty donors' levels were 0.13 eV from measured ones on average, but the eight deeper than 0.1 eV were 0.3 off and the worst 1.2."}}, "run_times": {"this_property": ["Our DFT code, r²SCAN single point (4 atoms, 196 k-points): 5 s on 4 vCPUs (AMD EPYC).", "Our DFT code, HSE06 single point (4 atoms, 256 k-points): 10 s on 16 vCPUs (AMD EPYC).", "Our DFT code, r²SCAN single point with band energies (4 atoms, 432 k-points, bands at 4 k-points): 5 s on 4 vCPUs (AMD EPYC).", "Our DFT code, r²SCAN DFPT Γ-point phonons, permittivity and Born charges with their ground state (4 atoms, 432 k-points, further k-points of its own for the field's response): 13 s on 16 vCPUs (AMD EPYC).", "pydefect, finite-size charge corrections, 13 runs: 2 s each on 4 vCPUs, summing to 26 s.", "Its runs, timed or not, include those on the perfect crystal, and the semilocal search for the defect's structures."]}}